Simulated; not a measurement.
{"formula": "Sr5Mg2", "space_group": "C2/c", "property": "plasma frequency and Fermi velocity", "method": {"name": "r²SCAN", "program": "The DFT code and BoltzTraP2 26.3.1", "known_error": "In our tests on 28 metals, its plasma frequencies missed the measured ones by 13% in the median and were mostly too high, most of all in the magnets Fe and FeSn, at 1.7 and 2.6 times the measured."}, "notes": ["BoltzTraP2 interpolated the bands from 699 irreducible k-points. The sums over the Fermi surface are at 300 K, without spin–orbit coupling. The plasma frequency is Drude's, unscreened. All electrons are taken to have one mean free path λ, which isn't calculated. Correlations that make electrons heavier are left out.", "These are the figures of the magnetic order that is given, and can change much with that order."], "caution": "The crystal's structure or ground state is in some doubt; see the notes after the results.", "structure": {"cell": {"a": 18.586, "b": 7.104, "c": 10.101, "beta": 98.58}, "sites": [["Sr", "4e", 0, 0.167, 0.25], ["Sr", "8f", 0.0983, 0.3406, 0.9271], ["Sr", "8f", 0.2209, 0.1175, 0.3219], ["Mg", "8f", 0.0984, 0.174, 0.58]], "relaxed_in": "r²SCAN", "starting_structure": "a calculated one from the Alexandria database"}, "values": {"plasma_frequency_eV": 1.22, "rms_fermi_velocity_1e5_m_per_s": 1.91, "resistivity_times_mean_free_path_1e-16_ohm_m2": 69.6, "lowest_plasma_frequency_eV": 0.97, "highest_plasma_frequency_eV": 1.35, "resistivity_times_mean_free_path_along_best_axis_1e-16_ohm_m2": 58.0, "resistivity_times_mean_free_path_along_worst_axis_1e-16_ohm_m2": 98.5}, "ground_state": {"method": "r²SCAN", "program": "dft", "energy_above_hull_meV_per_atom": 64, "magnetic_order": "antiferromagnetic"}, "notes_on_the_results": {"notes": ["The plasma frequency is 1.35 eV along b, 1.30 at 25° from the normal to the ab plane and 0.97 at 2° from [10−1], with a root mean square of 1.22. On their own k-mesh, these sums have 0.74 states per eV and atom at the Fermi level.", "The resistivity times λ is 58.0 × 10⁻¹⁶ Ω m² along b, 63.8 at 18° from the normal to the ab plane and 98.5 at 18° from a, with a harmonic mean of 69.6.", "The remaining notes are on the crystal's structure and ground state.", "Only some starts reach its moments, and DFT often gives such a metal moments that the real one lacks, so this one's may not be real."]}, "run_times": {"this_property": ["r²SCAN single point with band energies, 7 runs (14 atoms, 162 k-points, spin-polarised): from 2.9 min (bands at 50 k-points) to 4.9 min (bands at 699 k-points) on 16 vCPUs (AMD EPYC), summing to 29 min.", "BoltzTraP2, band interpolation and Boltzmann transport, 4 runs (14 atoms, 20 bands): from 2 s (50 irreducible k-points) to 4 s (699 irreducible k-points) on 4 vCPUs (AMD EPYC), summing to 11 s.", "Together these used 7.8 vCPU-hours."]}}